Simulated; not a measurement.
{"formula": "BaIrCu2", "space_group": "R-3m", "property": "Mössbauer parameters", "of": {"nucleus": "193Ir"}, "method": {"name": "r²SCAN", "program": "dft", "known_error": "These runs use's own PAW data, which differ from the ground state's."}, "notes": ["Spin–orbit coupling is left out, which can move the gradients at and beside Ir. In our tests it moved some heavy elements' by next to nothing, and Bi's in Bi₂Se₃ by over half."], "values": {"sites": {"Ir": {"isomer_shift_mm_per_s": 0.78, "quadrupole_splitting_mm_per_s": 2.86, "Vzz_1e21_V_per_m2": 18.5, "asymmetry": 0, "Vzz_axis": "along c"}}}, "structure": {"cell": {"a": 4.297, "c": 16.187}, "sites": [["Ba", "3a", 0, 0, 0], ["Ir", "3b", 0, 0, 0.5], ["Cu", "6c", 0, 0, 0.1854]], "relaxed_in": "r²SCAN", "starting_structure": "a calculated one from the Alexandria database"}, "ground_state": {"method": "r²SCAN", "program": "dft", "energy_above_hull_meV_per_atom": 75, "magnetic_order": "none"}, "notes_on_the_results": {"notes": ["The parameters are for atoms at rest. Velocities are for the γ ray of 73 keV. The splitting has the sign of eQVzz, for the ground level's tabulated quadrupole moment Q of +751 mb (Stone, IAEA, INDC(NDS)-0833, 2021).", "By Löwdin's projections in the DFT code, Ir's d orbitals hold 8.37 electrons, and dxy + dx²−y² − (dxz + dyz)/2 − dz² is −0.28, with z along the axis of Vzz. These counts move charge from anions to cations, so they compare only between sites with like neighbours, and to about 0.03 electron. A positive imbalance makes Vzz more positive, but uneven p orbitals, which aren't counted, often outweigh it.", "The isomer shift is against Ir metal, from the density at the nucleus by a straight line that is fitted to the measured shifts of 7 sites. So few sites make the known error itself unsure, and five of them are complex ions, which we calculated in salts of our own choice."]}, "run_times": {"this_property": ["r²SCAN single point with electric field gradients (4 atoms, 12,544 k-points): 4.0 min on 4 vCPUs (Intel Xeon).", "r²SCAN single point with electric field gradients on a coarser k-mesh as a check (4 atoms, 5,324 k-points): 43 s on 4 vCPUs (Intel Xeon).", "r²SCAN single point (4 atoms, 2,560 k-points): 24 s on 4 vCPUs (AMD EPYC).", "Together these used 20 vCPU-minutes."]}}